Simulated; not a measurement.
{"formula": "TiCrIr2B2", "space_group": "P-62m", "property": "plasma frequency and Fermi velocity", "method": {"name": "r²SCAN", "program": "The DFT code and BoltzTraP2 26.3.1", "known_error": "In our tests on 28 metals, its plasma frequencies missed the measured ones by 13% in the median and were mostly too high, most of all in the magnets Fe and FeSn, at 1.7 and 2.6 times the measured."}, "notes": ["BoltzTraP2 interpolated the bands from 184 irreducible k-points. The sums over the Fermi surface are at 300 K, without spin–orbit coupling. The plasma frequency is Drude's, unscreened. All electrons are taken to have one mean free path λ, which isn't calculated. Correlations that make electrons heavier are left out.", "These are the figures of the magnetic order that is given, and can change much with that order.", "The remaining notes are on the crystal's structure and ground state.", "r²SCAN puts the magnetic metals Cr, Fe and Co too low in energy beside many of their compounds, so one that has been made can seem unstable, most of all where that element is among its competing phases.", "r²SCAN can give a metal moments that are too large, or that the real one lacks, and can choose the wrong order."], "caution": "Some of these results are doubtful; see the notes after them.", "structure": {"cell": {"a": 8.5, "c": 3.246}, "sites": [["Ti", "3f", 0.415, 0, 0], ["Cr", "3f", 0.8244, 0, 0], ["Ir", "6k", 0.1873, 0.7259, 0.5], ["B", "1b", 0, 0, 0.5], ["B", "2c", "1/3", "2/3", 0], ["B", "3g", 0.2035, 0, 0.5]], "relaxed_in": "r²SCAN", "starting_structure": "a calculated one from the Materials Project"}, "values": {"plasma_frequency_eV": 2.94, "rms_fermi_velocity_1e5_m_per_s": 3.53, "resistivity_times_mean_free_path_1e-16_ohm_m2": 23.0, "lowest_plasma_frequency_eV": 1.16, "highest_plasma_frequency_eV": 4.81, "resistivity_times_mean_free_path_along_best_axis_1e-16_ohm_m2": 9.47, "resistivity_times_mean_free_path_along_worst_axis_1e-16_ohm_m2": 80.5, "spin_polarisation_of_current_percent": -7}, "ground_state": {"method": "r²SCAN", "program": "dft", "energy_above_hull_meV_per_atom": 46, "magnetic_order": "ferrimagnetic", "kind_of_order_is_decided_in_this_method": false}, "notes_on_the_results": {"notes": ["The plasma frequency is 1.16 eV in the ab plane and 4.81 along c, with a root mean square of 2.94.", "The resistivity times λ is 80.5 × 10⁻¹⁶ Ω m² in the ab plane and 9.47 along c, with a harmonic mean of 23.0.", "The mean plasma frequency is 2.00 eV for the majority spin and 2.15 eV for the minority spin, which add in squares. In these sums the two spins have 0.11 and 0.19 states per eV and atom, with root-mean-square velocities of 3.93 and 3.26 × 10⁵ m/s. With one relaxation time, the current's spin polarisation is 7%, in favour of the minority spin.", "Its free electrons move almost only along one direction. Such a metal often opens a gap by a Peierls distortion, which needs a larger cell or less symmetry than the relaxation allows.", "The remaining notes are on the crystal's structure and ground state.", "The magnetic order is undecided, since most of the net moment is that of Cr spins, alone or in chains or layers, on which the other spins' couplings largely cancel, and no order was obtained that differs only in that these alternate.", "A non-collinear magnetic order, of which none was calculated, is likely to be lower.", "In its magnetic order, a distortion strains the crystal by up to 0.2% and shifts atoms by up to 0.03 Å, which is averaged out in the structure that is given."]}, "run_times": {"this_property": ["r²SCAN single point with band energies, 3 runs (18 atoms, 540 k-points, spin-polarised): from 51 s (bands at 72 k-points) to 71 s (bands at 320 k-points) on 16 vCPUs (AMD EPYC), summing to 3.0 min.", "BoltzTraP2, band interpolation and Boltzmann transport, 2 runs (18 atoms, 21 bands): 5 s (184 irreducible k-points) and 6 s (72 irreducible k-points) on 4 vCPUs (AMD EPYC).", "Together these used 49 vCPU-minutes."]}}